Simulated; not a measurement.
{"formula": "Zr2Rh5Ir", "space_group": "Pbam", "property": "optical response and colour of a metal", "method": {"name": "r²SCAN", "program": "dft", "known_error": "In our tests on 21 metals, its reflectance near 633 nm missed the measured one by 4 percentage points in the median, but by 19 to 28 in copper, TiN and AuAl₂, and in an earlier test by 38 in VN."}, "notes": ["The spectrum is that of independent particles, without local fields or spin–orbit coupling. The free electrons' damping isn't calculated, but taken as 0.1 eV. The transitions between bands are smeared by 0.1 eV, and their lifetimes, which would smooth peaks and dips, are left out.", "A reflectance is a flat surface's at normal incidence, and the colour is that of its mirror reflection in daylight. They and ε are means over polarisations. The film is free-standing and has that mean ε, and the sunlight is AM1.5G. The sphere is far smaller than the wavelength, and a value for a range is a mean over photon energy. The dip is the lowest clear local minimum from 390 to 750 nm, and its place is only rough.", "The lowest plasmon is taken as the first energy at which ε₁ rises through zero with an ε₂ under 2, or under 5 if that zero is sharp. The strongest peak of energy loss can lie far higher. Over 8 eV ε₁ often grazes zero, so the plasmon can be many eV wide, and another zero could have counted. Its energy hasn't been tested against measurement."], "structure": {"cell": {"a": 5.564, "b": 11.128, "c": 3.934}, "sites": [["Zr", "4g", 0.2483, 0.1257, 0], ["Rh", "2b", 0, 0, 0.5], ["Rh", "4g", 0.2487, 0.3761, 0], ["Rh", "4h", 0.0015, 0.7488, 0.5], ["Ir", "2d", 0, 0.5, 0.5]], "relaxed_in": "r²SCAN", "starting_structure": "a guess, made by putting other elements into another crystal's structure, and relaxing or resizing it with learned potentials"}, "values": {"unscreened_plasma_energy_of_free_electrons_eV": 5.28, "least_unscreened_plasma_energy_over_polarisations_eV": 5.08, "polarisation_of_plasmon_and_onset": "none, as they are those of the mean ε", "lowest_plasmon_eV": 9.98, "interband_onset_eV": null, "reflectance_percent": {"450 nm": 55, "550 nm": 45, "633 nm": 64, "650 nm": 64}, "permittivity_at_633_nm": {"ε1": -8.5, "ε2": 24}, "dip_in_reflectance": {"wavelength_nm": 540, "reflectance_percent": 44}, "interband_ε2": {"0.5 eV": 28, "0.75 eV": 35, "1 eV": 59, "1.25 eV": 48, "1.5 eV": 36, "2 eV": 21, "3 eV": 22, "5 eV": 11}, "plasmonic_quality_−ε1/ε2_at_633_nm": 0.36, "colour_CIELAB": {"L*": 77, "a*": 12, "b*": -3, "C*": 13}, "sunlight_absorbed_by_an_opaque_piece_percent": 37, "daylight_through_a_10_nm_film_percent": 25, "width_of_hyperbolic_range_eV": 0.0, "absorption_of_a_small_sphere_in_water_um2_per_um3": {"400 to 700 nm": 11, "700 to 1350 nm": 3.4}, "mean_interband_ε2_from_800_to_2500_nm": 43}, "ground_state": {"method": "r²SCAN", "program": "dft", "energy_above_hull_meV_per_atom": 0, "magnetic_order": "none"}, "notes_on_the_results": {"notes": ["The free electrons' plasma energy is 5.28 eV (5.6 along a, 5.1 along b and 5.1 along c). The mean ε₁ first rises through zero at 0.75 eV, but with an ε₂ of 42 that is too damped to count as a plasmon. The lowest zero that is sharp, or has little loss, is the plasmon at 9.98 eV.", "Up to 8 eV, the mean ε₂ of the transitions between bands has local peaks of 59 at 1.0 eV and 28 at 3.5 eV. It is already over 1 at 0.3 eV, the lowest energy that is looked at, so no onset is given. A clear window, in which it stays under 1 just above the plasmon, is looked for only where the plasmon lies under 5 eV.", "Between 0.5 and 5 eV, a small sphere of it in water absorbs with its most prominent peak at 2.20 eV, where its cross-section for each volume is 16 μm² per μm³ and ε is −0.79 + 14i for the polarisation that absorbs most. By 5 eV that cross-section has risen further, to 40. The sphere's plasmon needs ε₁ near −3.5 and a small ε₂.", "From 0.91 eV to 1.01 eV, ε₁ is negative for one polarisation and positive for another. But to count as hyperbolic it has to be larger in size than ε₂ in both, and no such range is 0.05 eV wide. Within that stretch it comes nearest at 0.96 eV, where ε is −2.9 + 63i along a, −4.4 + 63i along b and 5.4 + 64i along c."]}, "run_times": {"this_property": ["r²SCAN single point with independent-particle optics (16 atoms, 240 k-points, 120-point k-mesh for the optics, 284 bands, k·p interpolation between the k-points): 3.9 min on 4 vCPUs (AMD EPYC)."]}}